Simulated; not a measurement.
{"formula": "ZrPt2Cu2", "space_group": "C2/m", "property": "optical response and colour of a metal", "method": {"name": "r²SCAN", "program": "dft", "known_error": "In our tests on 21 metals, its reflectance near 633 nm missed the measured one by 4 percentage points in the median, but by 19 to 28 in copper, TiN and AuAl₂, and in an earlier test by 38 in VN."}, "notes": ["The spectrum is that of independent particles, without local fields or spin–orbit coupling. The free electrons' damping isn't calculated, but taken as 0.1 eV. The transitions between bands are smeared by 0.1 eV, and their lifetimes, which would smooth peaks and dips, are left out.", "A reflectance is a flat surface's at normal incidence, and the colour is that of its mirror reflection in daylight. They and ε are means over polarisations. The film is free-standing and has that mean ε, and the sunlight is AM1.5G. The sphere is far smaller than the wavelength, and a value for a range is a mean over photon energy. The dip is the lowest clear local minimum from 390 to 750 nm, and its place is only rough.", "r²SCAN puts the filled d bands of Cu too high, so any transitions from them begin too low, in a true metal by some tenths of an eV.", "The lowest plasmon is taken as the first energy at which ε₁ rises through zero with an ε₂ under 2, or under 5 if that zero is sharp. The strongest peak of energy loss can lie far higher. Over 8 eV ε₁ often grazes zero, so the plasmon can be many eV wide, and another zero could have counted. Its energy hasn't been tested against measurement."], "structure": {"cell": {"a": 8.638, "b": 3.953, "c": 6.071, "beta": 133.77}, "sites": [["Zr", "2a", 0, 0, 0], ["Pt", "4i", 0.2057, 0, 0.6214], ["Cu", "4i", 0.4087, 0, 0.2222]], "relaxed_in": "r²SCAN", "starting_structure": "a calculated one from the Alexandria database"}, "values": {"unscreened_plasma_energy_of_free_electrons_eV": 4.88, "least_unscreened_plasma_energy_over_polarisations_eV": 3.99, "polarisation_of_plasmon_and_onset": "in the direction in which the crystal conducts best", "lowest_plasmon_eV": 21.66, "interband_onset_eV": null, "reflectance_percent": {"450 nm": 52, "550 nm": 53, "633 nm": 52, "650 nm": 52}, "permittivity_at_633_nm": {"ε1": 4.4, "ε2": 22}, "dip_in_reflectance": {"wavelength_nm": 400, "reflectance_percent": 47}, "interband_ε2": {"0.5 eV": 28, "0.75 eV": 21, "1 eV": 23, "1.25 eV": 27, "1.5 eV": 23, "2 eV": 21, "3 eV": 15, "5 eV": 10}, "colour_CIELAB": {"L*": 78, "a*": -2, "b*": 1, "C*": 2}, "sunlight_absorbed_by_an_opaque_piece_percent": 44, "daylight_through_a_10_nm_film_percent": 20, "width_of_hyperbolic_range_eV": 0.0, "absorption_of_a_small_sphere_in_water_um2_per_um3": {"400 to 700 nm": 12, "700 to 1350 nm": 5.2}, "mean_interband_ε2_from_800_to_2500_nm": 24}, "ground_state": {"method": "r²SCAN", "program": "dft", "energy_above_hull_meV_per_atom": 102, "magnetic_order": "none"}, "notes_on_the_results": {"notes": ["The free electrons' plasma energy is 4.88 eV (5.4 at 6° from a, 5.2 along b and 4.0 nearly perpendicular to the ab plane). The plasmon is given for light polarised in the direction in which the crystal conducts best. That polarisation's ε₁ first rises through zero at 1.64 eV, but with an ε₂ of 19 that is too damped to count as a plasmon. The lowest zero that is sharp, or has little loss, is the plasmon at 21.66 eV.", "Up to 8 eV, the mean ε₂ of the transitions between bands has a local peak of 27 at 1.2 eV. For light polarised in the direction in which the crystal conducts best, the ε₂ of the transitions between bands is already over 1 at 0.3 eV, the lowest energy that is looked at, so no onset is given. A clear window, in which it stays under 1 just above the plasmon, is looked for only where the plasmon lies under 5 eV.", "At 633 nm, by axis, ε is 1.5 + 28i perpendicular to the bc plane, 5.1 + 23i along b and 6.4 + 16i along c. Depending on the polarisation, the reflectance runs from 45 to 58%, a contrast of 13 points.", "The absorption of a small sphere of it in water has no strong, clear peak between 0.5 and 5 eV, but rises to 53 μm² per μm³ by 5 eV. The sphere's plasmon needs ε₁ near −3.5 and a small ε₂.", "From 2.34 eV to 3.94 eV, ε₁ is negative for one polarisation and positive for another, and that is the widest of several such stretches. But to count as hyperbolic it has to be larger in size than ε₂ in both, and no such range is 0.05 eV wide. Within that stretch it comes nearest at 2.73 eV, where ε is −5.8 + 17i at 16° from a and 5.7 + 16i at 27° from c."]}, "run_times": {"this_property": ["r²SCAN single point with independent-particle optics (5 atoms, 864 k-points, 432-point k-mesh for the optics, 83 bands, k·p interpolation between the k-points): 91 s on 4 vCPUs (Intel Xeon)."]}}